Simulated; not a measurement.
{"formula": "Ba2YSe3", "space_group": "C2/m", "property": "lattice thermal conductivity", "of": {"temperature_K": 300}, "method": {"name": "the phonons' Boltzmann equation with three-phonon, four-phonon and isotope scattering but none by electrons, and wave-like tunnelling between branches, on forces from r²SCAN+rVV10", "program": "The DFT code, phono3py 4.13 and FourPhonon 1.3, with our own scripts for the force constants", "known_error": "In our test on six metals, against the lattice's part in published calculations that have the electrons' scattering, three came within 15% and three were about 2 to 4 times too high, and four carbides and nitrides that we checked for their high values were 4 to 9 times too high."}, "notes": ["The crystal is taken as perfectly ordered, and any mixing of its elements on one kind of site, as in a solid solution, would usually lower the conductivity, and greatly if their masses differ widely.", "The conductivity is a mean over directions, for the perfect lattice as it is at 0 K, whether or not that survives to this temperature.", "The force constants were fitted to the forces in 118 randomly displaced supercells, without the long-range forces of Born charges, which need a gap.", "The strongest bonds set the cubic forces' share, which says little of a loosely held atom.", "The carriers' medians are weighted by the heat that each mode carries, and that of the free path needn't be the product of the other two. These medians follow whichever modes still carry the heat, so more scattering can raise them.", "Branches are counted from the lowest at each wavevector.", "The phonons' mesh has 810 wavevectors, and a listed mode's share of the heat is that of all its equivalent wavevectors together. The modes nearest Γ also stand for the longer waves that the mesh misses, so their shares, and those of the lowest frequencies, depend on the mesh.", "Tunnelling between branches is in the conductivity, and is left out of the shares of the heat and of the medians.", "An element's sites are numbered in the order in which the structure lists them.", "The heat capacity and the diffusivity too are the vibrations' alone.", "The supercells' electrons are smeared by 0.2 eV, which weakens any anomaly that comes from the Fermi surface.", "Wavevectors q are in the reciprocal axes of the conventional cell. After ≡ comes the shortest equivalent one."], "caution": "Some of these results are doubtful; see the notes after them.", "values": {"conductivity_W_per_m_K": 5.6, "conductivity_by_axis_W_per_m_K": {"a": 5.9, "b": 5.4, "c": 5.6}, "isotopically_pure_conductivity_W_per_m_K": 5.7, "conductivity_in_100_nm_grains_W_per_m_K": 3.6, "conductivity_by_axis_within_one_100_nm_grain_W_per_m_K": {"a": 3.8, "b": 3.4, "c": 3.6}, "frequency_below_which_heat_is_carried_in_100_nm_grains_cm-1": {"50%": 56, "90%": 98}, "percent_of_heat_by_the_lowest_three_branches_in_100_nm_grains": 61, "lattice_thermal_diffusivity_mm2_per_s": 4.3, "isochoric_heat_capacity_MJ_per_m3_K": 1.31, "heat_carriers": {"median_free_path_nm": 48, "median_speed_km_per_s": 2.0, "median_lifetime_ps": 18, "percent_of_heat_capacity_that_carries_half_the_heat": 2.5}, "frequency_below_which_heat_is_carried_cm-1": {"50%": 47, "90%": 92}, "percent_of_heat_by_frequency_cm-1": {"0 to 20": 14, "20 to 40": 25, "40 to 60": 31, "60 to 80": 16, "80 to 100": 9, "100 to 120": 6, "over 120": 1}, "percent_of_heat_by_branch": {"1": 32, "2": 22, "3": 19, "4": 3, "5": 3, "6": 2, "7 to 36": 20}, "modes_that_carry_the_most_heat": [{"branch": 1, "at": "q = (0, 1/5, 0)", "equivalent_wavevectors": 2, "frequency_cm-1": 10, "speed_km_per_s": 1.9, "lifetime_ps": 530, "percent_of_heat": 1.8}, {"branch": 2, "at": "q = (1/9, 0, −1/9)", "equivalent_wavevectors": 2, "frequency_cm-1": 11, "speed_km_per_s": 1.9, "lifetime_ps": 520, "percent_of_heat": 1.7}, {"branch": 3, "at": "q = (1/9, 0, 0)", "equivalent_wavevectors": 2, "frequency_cm-1": 20, "speed_km_per_s": 3.8, "lifetime_ps": 120, "percent_of_heat": 1.5}, {"branch": 3, "at": "q = (0, 0, 1/9)", "equivalent_wavevectors": 2, "frequency_cm-1": 20, "speed_km_per_s": 3.8, "lifetime_ps": 110, "percent_of_heat": 1.4}, {"branch": 1, "at": "q = (1/9, 0, −1/9)", "equivalent_wavevectors": 2, "frequency_cm-1": 11, "speed_km_per_s": 1.9, "lifetime_ps": 430, "percent_of_heat": 1.4}, {"branch": 1, "at": "q = (0, 1/5, 1/9)", "equivalent_wavevectors": 4, "frequency_cm-1": 14, "speed_km_per_s": 2.1, "lifetime_ps": 170, "percent_of_heat": 1.2}, {"branch": 1, "at": "q = (1/9, 1/5, 0)", "equivalent_wavevectors": 4, "frequency_cm-1": 14, "speed_km_per_s": 2.0, "lifetime_ps": 160, "percent_of_heat": 1.0}, {"branch": 3, "at": "q = (0, 1/5, 0)", "equivalent_wavevectors": 2, "frequency_cm-1": 21, "speed_km_per_s": 4.1, "lifetime_ps": 49, "percent_of_heat": 0.8}], "heat_capacity_weighted_anharmonic_linewidth_percent_of_frequency": 0.81, "cubic_forces_at_classical_thermal_displacements_percent_of_harmonic": 18, "four_phonon_percent_of_heat_carrying_phonons_scattering": 7, "tunnelling_percent_of_conductivity": 3}, "structure": {"cell": {"a": 7.63, "b": 13.204, "c": 7.781, "beta": 109.17}, "sites": [["Ba", "2a", 0, 0, 0], ["Ba", "2d", 0, 0.5, 0.5], ["Ba", "4g", 0, 0.3402, 0], ["Y", "4h", 0, 0.1678, 0.5], ["Se", "4i", 0.2155, 0, 0.7176], ["Se", "8j", 0.2463, 0.1786, 0.2759]], "relaxed_in": "r²SCAN+rVV10", "starting_structure": "a guess, made by putting other elements into a known structure and scaling its cell"}, "ground_state": {"method": "r²SCAN+rVV10", "program": "dft", "energy_above_hull_meV_per_atom": 34, "magnetic_order": "none"}, "notes_on_the_results": {"notes": ["Its phonons live so long that scattering by electrons, which is left out, may well dominate. So the conductivity may be several times too high, and fall too fast with temperature.", "In r²SCAN+rVV10 the crystal has no gap, or one of under 0.1 eV. Heat that electrons carry, which is most of a good metal's, is left out, and so is their scattering of phonons. In our test, InAs, InSb and black phosphorus, whose calculated gaps are under 0.1 eV, came within 13% of their measured conductivities. Cu, TiC and θ-TaN came within 15% of the lattice's part in published calculations that have that scattering, but W was 4 times as high. Al was about 2 to 3.5 times as high as published even without it. TiN, HfN, TaC and NbC, which were checked for their high values, were 4 to 9 times as high as published lattice parts.", "The conductivity would be 9% higher without four-phonon scattering, and 1% lower in the relaxation-time approximation.", "Our own correction for the longest sound waves, which phono3py's mesh samples poorly, gives 7% of the conductivity.", "The grains' walls are taken to scatter every phonon. The conductivity in grains includes 0.15 W/(m K) of tunnelling, which was calculated again with the walls' scattering added to the modes' widths. The values by axis within one grain include tunnelling.", "By the fitted force constants, the lowest optical mode at Γ is 73 cm⁻¹, with 63% of its kinetic energy on Ba (25% on Ba2 and 24% on Ba3) and 34% on Se (20% on Se1 and 14% on Se2); and the lowest mode of the waves that double the cell, at the zone-boundary point q = (1, 0, 0) ≡ (0, 1, 0), is 43 cm⁻¹, with 62% of its kinetic energy on Ba (24% on Ba2 and 22% on Ba1) and 32% on Se (25% on Se1). A mode can be low because its atoms are heavy, so these shares needn't show which atom is held most loosely.", "A separate calculation of its harmonic spectrum, by frozen waves, found no imaginary mode at its own wavevectors."]}, "run_times": {"this_property": ["Drawing of randomly displaced supercells: 1 s on 4 vCPUs (AMD EPYC).", "r²SCAN+rVV10 single point, 122 runs: from 16 s (36 atoms, 24 k-points) to 3.3 min (60 atoms, 36 k-points) on 16 vCPUs, summing to 98 min.", "phono3py and FourPhonon, phonon Boltzmann transport with three-phonon scattering and randomly sampled four-phonon processes, after a fit of force constants to given forces (12 atoms, 810 three-phonon q-points): 8.0 min on 16 vCPUs (Intel Xeon).", "Together these used 28 vCPU-hours."]}}